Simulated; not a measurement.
{"formula": "ZnGa2S4", "space_group": "I-4", "property": "elastic stiffness", "method": {"name": "r²SCAN, from the stresses under strains of about 1% with the atoms relaxed, at 0 K", "program": "dft", "known_error": "In our tests of r²SCAN on semiconductors and insulators without moments, the bulk modulus was typically 6% from the measured one (167 crystals), and the shear modulus 4%, mostly too high (57)."}, "notes": ["The constants are the independent ones, in Voigt's notation, with x along a and y in the plane of a and b.", "The first three moduli are a polycrystal's, as Hill's means of Reuss's and Voigt's bounds, and they give the sound speeds and the Debye temperature. The hydrostatic bulk modulus is a single crystal's, in the limit of zero pressure. The minimum conductivity is Cahill's estimate of what vibrations alone would carry in the same solid fully disordered, at high temperature, and isn't the crystal's.", "An elastically stable crystal can still have unstable vibrations.", "The remaining notes are on the crystal's structure and ground state.", "The gap in r²SCAN is typically 20 to 30% too narrow, by our tests."], "values": {"bulk_modulus_GPa": 51.4, "shear_modulus_GPa": 31.9, "young_modulus_GPa": 79.4, "poisson_ratio": 0.24, "elastically_stable": true, "elastic_constants_GPa": {"C11": 75.0, "C12": 35.9, "C13": 40.0, "C33": 81.8, "C44": 45.0, "C66": 44.4, "C16": 0.9}, "density_g_per_cm3": 3.77, "hydrostatic_bulk_modulus_GPa": 51.3, "bulk_modulus_bounds_GPa": [51.3, 51.5], "shear_modulus_bounds_GPa": [29.3, 34.6], "universal_anisotropy_index": 0.92, "bulk_over_shear_modulus": 1.61, "young_moduli_along_x_y_z_GPa": [50.6, 50.6, 52.9], "linear_compressibilities_along_x_y_z_per_TPa": [7.12, 7.12, 5.26], "longitudinal_sound_speed_km_per_s": 4.99, "transverse_sound_speed_km_per_s": 2.91, "mean_sound_speed_km_per_s": 3.23, "debye_temperature_K": 349, "minimum_lattice_thermal_conductivity_W_per_m_K": 0.79}, "measured": ["Measured: density 3.8 g/cm³ (defect chalcopyrite, structure uncertain).", "Measured: density 3.8 g/cm³ (thiogallate).", "Measured: density 3.8 g/cm³ (defect chalcopyrite, structure assignment uncertain)."], "structure": {"cell": {"a": 5.312, "c": 10.394}, "sites": [["Zn", "2a", 0, 0, 0], ["Ga", "2b", 0, 0, 0.5], ["Ga", "2c", 0, 0.5, 0.25], ["S", "8g", 0.241, 0.2503, 0.6301]], "relaxed_in": "r²SCAN", "starting_structure": "a calculated one from the Materials Project"}, "ground_state": {"method": "r²SCAN", "program": "dft", "energy_above_hull_meV_per_atom": 0, "magnetic_order": "none"}, "run_times": {"this_property": ["r²SCAN relaxation in a fixed cell for the elastic constants, 3 runs (7 atoms, 128 k-points): from 13 s (1 step) to 64 s (5 steps) on 4 vCPUs (Intel Xeon), summing to 2.2 min.", "r²SCAN relaxation in a fixed cell for the elastic constants, 2 runs (7 atoms, 128 k-points, 5 steps): 21 to 24 s each on 16 vCPUs (AMD EPYC).", "Together these used 21 vCPU-minutes."]}}